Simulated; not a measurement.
{"formula": "GaSe", "space_group": "C2/m", "property": "point defect", "of": {"defect": "N on Se's site", "site": ["Se", "4i", 0.3438, 0, 0.3202]}, "method": {"name": "HSE06 supercell at one k-point, with the atoms held where r²SCAN+rVV10 left them after a search in PBEsol, and corrected for its size", "program": "VASP 6.6.1, with our DFT code for the band gap and the permittivities, and pydefect 0.10.1 for the correction"}, "notes": ["Only the nearest neighbours are listed, so longer bonds may be left out.", "The remaining notes are on the crystal's structure and ground state.", "The gap in r²SCAN+rVV10 is typically 20 to 30% too narrow, by our tests."], "structure": {"cell": {"a": 16.601, "b": 3.757, "c": 9.818, "beta": 104.74}, "sites": [["Ga", "4i", 0.0665, 0, 0.0876], ["Ga", "4i", 0.2539, 0, 0.699], ["Ga", "4i", 0.3623, 0, 0.5754], ["Se", "4i", 0.0441, 0, 0.3296], ["Se", "4i", 0.3438, 0, 0.3202], ["Se", "4i", 0.3423, 0, 0.9418]], "relaxed_in": "r²SCAN+rVV10", "starting_structure": "a calculated one from the Alexandria database"}, "values": {"host_band_gap_eV": 2.15, "stable_charges": [0, -1], "transition_levels": [{"charges": "0/-1", "above_valence_band_eV": 0.62, "below_conduction_band_eV": 1.54}]}, "ground_state": {"method": "r²SCAN+rVV10", "program": "our DFT code", "energy_above_hull_meV_per_atom": 17, "magnetic_order": "none"}, "notes_on_the_results": {"notes": ["Charges from +1 to −1 were calculated, in a supercell of 48 atoms whose images lie 10.0 Å apart. There, at one mean-value k-point, away from Γ, VASP relaxed twelve defect structures with PBEsol, and then, with r²SCAN+rVV10, the best at each charge that the defect held. A relaxation stops, often at its first step in the second functional, once it is predicted to gain under 4 meV more in the first or 8 meV in the second, and that gain is counted. One that runs out of steps may have up to 50 meV left. The size correction (after Kumagai and Oba) uses a static permittivity of 6.2 to 11.2 by axis. Of three sites it is on the one that is lowest at a charge of −1, by 0.08 and 0.11 eV in PBEsol. Its other charges were started only there, and on another site its levels may differ.", "VASP then ran HSE06 on three of the defect's structures and on the perfect cell, with the atoms held. Those are the states that were stable in r²SCAN or might become so, and the hybrid hasn't tested any other charge. The valence-band top is the perfect cell's highest level, moved by r²SCAN's step from its k-point to the true top, and the gap of 2.2 eV is HSE06's by our DFT code.", "As the Fermi level rises through the gap, the defect's charge goes from 0 to −1. (0/−1) lies 0.62 eV above the valence-band top and 1.54 eV below the conduction-band bottom. No positive state was found to be stable in the gap (though the crossing (+1/0) lies only 0.25 eV inside the valence band).", "Counting from the valence-band top, the study from r²SCAN+rVV10's energies, in the same gap, has (0/−1) at 0.59 eV.", "At a charge of −1, it has 3 Ga at 1.92 Å, where Se had 3 Ga at 2.45 Å, and lies 0.6 Å off the site. At a charge of 0, with one unpaired electron and 55% of the atoms' spin on one N, it has 3 Ga at 1.93 Å, where Se had 3 Ga at 2.45 Å, and lies 0.8 Å off the site.", "The remaining notes are on the crystal's structure and ground state.", "The crystal lies 17 meV per atom above another structure of this formula, a measured one (COD 2105478) in space group P-6m2."], "on_the_method": {"known_error": "Only two deep acceptors' levels were checked, which were 0.06 and 0.13 eV deeper than measured."}}, "run_times": {"this_property": ["Our DFT code, r²SCAN single point, 2 runs (12 atoms): 20 s (36 k-points) and 36 s (144 k-points) on 4 vCPUs (AMD EPYC).", "Our DFT code, r²SCAN single point with band energies (12 atoms, 36 k-points, bands at 61 k-points): 8 s on 16 vCPUs (AMD EPYC).", "Our DFT code, r²SCAN single point with band energies (12 atoms, 36 k-points, bands at 5 k-points): 16 s on 4 vCPUs (AMD EPYC).", "Our DFT code, HSE06 single point with band energies (12 atoms, 36 k-points, bands at 3 k-points): 1.9 min on 16 vCPUs (Intel Xeon).", "Our DFT code, r²SCAN single point with band energies (12 atoms, 60 k-points, bands at 4 k-points): 12 s on 4 vCPUs (Intel Xeon).", "Our DFT code, r²SCAN DFPT Γ-point phonons, permittivity and Born charges with their ground state (12 atoms, 60 k-points, further k-points of its own for the field's response): 95 s on 16 vCPUs (Intel Xeon).", "pydefect, finite-size charge corrections, 14 runs: 2 to 3 s each on 4 vCPUs (Intel Xeon), summing to 29 s.", "Its runs, timed or not, include those on the perfect crystal, and the semilocal search for the defect's structures."]}}